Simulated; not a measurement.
{"film": "amorphous In–Ga oxide (In:Ga = 1:5)", "defect": "an oxygen vacancy", "method": "Plane-wave PAW DFT in VASP 6.6.1, with the potentials In_d, Ga_d_GW, Zn, O and H, at 450 eV, in a periodic amorphous cell of about 72 metal atoms, made self-consistent at the one k-point (¼, ¼, ¼). Each run begins with a rough one in PBEsol, which in a charged cell gives a BRMIX warning, as it starts from neutral atoms. Every run is a single point at a structure that r²SCAN relaxed in our DFT code, in a cell that a learned potential had quenched. A defect's structure is a minimum from a search about one site. It needn't be the lowest there, nor its charge the stable one. The cell has one defect for about 100 O, and a uniform background cancels any charge. Its O are matched to the perfect film's by the least movement, which also names any vacant site, and a distance from the defect is from the nearest of that site and its H. The O K edge is the absorption of X-rays by one O's 1s electron, in the dipole approximation, as the mean of three polarisations. The cell is made self-consistent, without spin, with a whole 1s electron or half of one taken from that O and from the cell, in the meta-GGA r²SCAN or LAK. With that density held, the empty levels are found at four special k-points. A line's energy is its level, plus the cost in total energy of the whole hole in the same functional, plus one constant for each method, which puts crystalline ZnO's highest peak at 537.6 eV, the median of seven published spectra, which span 1.1 eV. Lines are Gaussians, 1 eV wide at half height, and there are no vibrations or excitations of a second electron. Everything is for 528 to 548 eV. The edge is where the cross-section first reaches 0.25 Mb, the mean energy is weighted by it, and a peak is a maximum that stands out by 3% of the highest. An initial-state shift is the depth of r²SCAN's 1s level with no hole, less the mean in the perfect cell. For that, the levels of the half of the atoms that lie furthest from the defect are aligned with the perfect cell's. The O is the hydroxyl's, or at a vacancy the one within 4 Å whose level the vacancy changes most, up or down. It's compared with the O at the same site of the perfect film. A film's spectrum would be the mean over all its O. In, Ga and Zn count as bonded to O within 2.65, 2.35 and 2.5 Å, and to H within 2.45, 2.2 and 2.25, and H to O within 1.3.", "film's_making": "The film is modelled by 8 cubic, periodic and stoichiometric cells of 180 atoms, with no surface and no hydrogen of their own. A learned potential cooled each from a melt, at 10 K/ps from 1,900 to 700 K, at no pressure. r²SCAN relaxed the cells to zero pressure, though a cube keeps a shear stress of about 1 GPa, and aged them: it put a vacancy (neutral, and +2) or a proton at each O, or a hydride beside each metal atom, relaxed, undid that and relaxed again, and kept any form that was over 0.04 eV lower with no O–O or metal–metal bond. A wider search can still find lower ones. A sputtered or ALD film isn't made so, and its structure may differ.", "known_errors": "At three sites in r²SCAN with a whole hole, a 3×3×3 mesh in place of the four k-points changed the cross-section by 1% on average, and moved the edge and peaks by at most 0.1 eV, though a faint peak can come or go. No larger cell was tried, and no second code has repeated a spectrum.", "lab_check": "Six measured peaks of crystalline β-Ga₂O₃, In₂O₃ and Mg(OH)₂ were compared with our nearest ones. On the scale that we had fixed beforehand, from the highest peaks of ZnO and MgO, r²SCAN's with a whole hole were 1.0 eV off on average, or 30% of the peaks' spacing, which misses our bar of 15%. That matched different peaks of MgO, so after seeing the spectra we set the scale here on ZnO alone. On it the miss is 0.5 eV (15%) with a whole hole in either functional, which is no fresh test. Half a hole does as well on the oxides, but gives no separate first peak in the hydroxide. The heights weren't checked, and we found no measured spectrum of a film like these or of a defect.", "series": "O K edges: oxygen vacancies in amorphous In–Ga oxide (In:Ga = 1:5)", "cell": {"name": "cell 5, site 147", "atoms_with_no_defect": "In12 Ga60 O108", "side_Å": 12.96, "film's_density_g/cm³": 5.5}, "charge": "0", "metals_about_the_vacant_site_in_the_perfect_film": "Ga3", "atoms_within_4_Å_of_the_defect_or_described_below,_by_their_numbers_in_this_cell,_xyz_in_Å": "the vacant site: 0.00 0.00 0.00; Ga 36: 0.60 -0.62 1.16; Ga 43: -0.99 -1.28 -0.61; Ga 62: -0.47 2.00 -0.35; O 72: -1.63 1.74 1.03; O 130: 0.91 0.78 2.37; O 78: 1.93 -1.91 0.57; O 127: -1.99 -0.54 -1.96; O 166: 0.72 -0.57 -2.72; O 100: 0.80 2.08 -1.89; O 97: -0.10 -1.67 2.59; Ga 15: 1.98 0.75 -2.30; O 86: 0.84 2.97 0.57; O 85: -0.26 -2.83 -1.43; O 87: 3.23 0.19 -1.04; O 93: -2.26 -2.54 0.06; O 92: -1.57 2.59 -1.69; Ga 60: 1.18 -3.36 -0.46; Ga 63: -1.01 -0.12 -3.49; Ga 65: -1.12 2.22 2.79; Ga 35: 1.71 2.53 2.19; O 98: -3.92 0.25 0.72", "O": "atom 72", "is": "the most changed O within 4 Å", "neighbours_(and_how_many_O_each_metal_has)": "Ga at 1.82 Å (4 O), Ga at 1.89 Å (4 O), Ga at 2.12 Å (5 O)", "from_the_defect_Å": 2.59, "in_the_perfect_film": "Ga at 1.85 Å (5 O), Ga at 1.87 Å (4 O), Ga at 1.98 Å (5 O)", "moved_from_there_Å": 0.29, "initial-state_shift_in_r²SCAN_eV": -0.19, "of_which_the_change_from_the_perfect_film_eV": 0.36, "absorption_in_the_perfect_film": {"cross-section_in_Mb_at_every_0.5_eV_from_528_eV": {"r²SCAN, whole hole": "0.00 0.00 0.00 0.00 0.00 0.00 0.01 0.03 0.09 0.23 0.41 0.63 0.82 0.97 1.00 0.95 0.89 0.81 0.75 0.70 0.69 0.71 0.75 0.76 0.72 0.65 0.63 0.62 0.57 0.54 0.55 0.52 0.44 0.39 0.34 0.31 0.29 0.31 0.34 0.35 0.38", "r²SCAN, half a hole": "0.00 0.00 0.00 0.00 0.00 0.01 0.03 0.06 0.13 0.21 0.32 0.45 0.60 0.80 0.98 1.00 0.97 0.96 0.89 0.82 0.78 0.79 0.82 0.85 0.85 0.84 0.86 0.86 0.78 0.74 0.70 0.64 0.58 0.50 0.42 0.37 0.36 0.37 0.39 0.43 0.46", "LAK, whole hole": "0.00 0.00 0.00 0.00 0.00 0.00 0.01 0.03 0.10 0.24 0.41 0.62 0.81 0.97 1.00 0.96 0.89 0.81 0.72 0.64 0.63 0.66 0.69 0.70 0.68 0.62 0.60 0.62 0.57 0.54 0.55 0.52 0.44 0.37 0.32 0.30 0.29 0.31 0.34 0.35 0.37"}, "peaks_in_eV_(and_Mb)": {"r²SCAN, whole hole": "534.8 (1.01), 539.4 (0.76)", "r²SCAN, half a hole": "535.3 (1.01), 541.2 (0.87)", "LAK, whole hole": "534.8 (1.01), 539.5 (0.70)"}, "edge_eV": {"r²SCAN, whole hole": 532.57, "r²SCAN, half a hole": 532.69, "LAK, whole hole": 532.55}, "mean_energy_eV": {"r²SCAN, whole hole": 539.05, "r²SCAN, half a hole": 539.51, "LAK, whole hole": 539.03}}, "absorption_with_the_defect": {"cross-section_in_Mb_at_every_0.5_eV_from_528_eV": {"r²SCAN, whole hole": "0.00 0.00 0.00 0.00 0.00 0.02 0.13 0.37 0.42 0.35 0.37 0.53 0.84 1.11 1.05 0.85 0.73 0.63 0.59 0.59 0.56 0.51 0.50 0.54 0.56 0.56 0.63 0.70 0.67 0.61 0.56 0.56 0.59 0.56 0.47 0.43 0.42 0.38 0.34 0.32 0.33", "r²SCAN, half a hole": "0.00 0.00 0.00 0.00 0.00 0.04 0.19 0.43 0.44 0.32 0.33 0.49 0.78 1.02 1.07 1.00 0.88 0.78 0.74 0.76 0.67 0.59 0.59 0.61 0.59 0.57 0.67 0.83 0.89 0.81 0.71 0.71 0.73 0.64 0.56 0.55 0.51 0.44 0.39 0.39 0.41", "LAK, whole hole": "0.00 0.00 0.00 0.00 0.00 0.03 0.17 0.38 0.38 0.32 0.37 0.55 0.86 1.11 1.01 0.81 0.69 0.61 0.56 0.56 0.52 0.48 0.48 0.50 0.53 0.53 0.59 0.68 0.66 0.61 0.56 0.56 0.59 0.55 0.46 0.42 0.42 0.38 0.33 0.31 0.32"}, "peaks_in_eV_(and_Mb)": {"r²SCAN, whole hole": "531.8 (0.43), 534.6 (1.13), 541.6 (0.71), 544.0 (0.59)", "r²SCAN, half a hole": "531.7 (0.47), 534.9 (1.07), 541.9 (0.89)", "LAK, whole hole": "531.7 (0.41), 534.6 (1.12), 541.6 (0.68), 544.0 (0.59)"}, "edge_eV": {"r²SCAN, whole hole": 531.25, "r²SCAN, half a hole": 531.11, "LAK, whole hole": 531.17}, "mean_energy_eV": {"r²SCAN, whole hole": 539.04, "r²SCAN, half a hole": 539.31, "LAK, whole hole": 539.02}}, "change_from_the_perfect_film_eV": {"edge": {"r²SCAN, whole hole": -1.32, "r²SCAN, half a hole": -1.58, "LAK, whole hole": -1.38}, "mean energy": {"r²SCAN, whole hole": -0.01, "r²SCAN, half a hole": -0.2, "LAK, whole hole": -0.01}}, "run_times": ["r²SCAN ground state, with core levels and field gradients, in VASP, 2 runs (179 to 180 atoms): 736 to 766 s each on 16 vCPUs (AMD EPYC).", "r²SCAN single point with a core hole, and its absorption at that density, in VASP, 2 runs (179 to 180 atoms): 2,384 to 2,489 s each on 16 vCPUs (AMD EPYC, Intel Xeon).", "r²SCAN single point with half a core hole, and its absorption at that density, in VASP, 2 runs (179 to 180 atoms): 2,132 to 2,513 s each on 16 vCPUs (AMD EPYC, Intel Xeon).", "LAK single point with a core hole, and its absorption at that density, in VASP, 2 runs (179 to 180 atoms): 2,913 to 3,232 s each on 16 vCPUs (AMD EPYC, Intel Xeon).", "LAK ground state, with core levels and field gradients, in VASP, 2 runs (179 to 180 atoms): 806 to 892 s each on 16 vCPUs (AMD EPYC)."]}